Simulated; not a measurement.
{"formula": "CdC2O4·3H2O", "space_group": "P-1", "property": "Seebeck coefficient against doping and temperature", "of": {"carriers": "electrons"}, "method": {"name": "Boltzmann equation at a constant relaxation time, on r²SCAN's bands with spin–orbit coupling and without rVV10", "program": "The DFT code and BoltzTraP2 26.3.1", "known_error": "In our only tests with gaps over 1 eV in r²SCAN, on three oxides and TiCoSb, whose gaps reach 2.2 eV, it fell short of all 14 measured coefficients, typically by a third."}, "notes": ["BoltzTraP2 interpolated the bands from 211 k-points that symmetry leaves distinct, and misses further points near the edges by about 2 meV.", "Each mass is that of one parabolic band with as many electrons and the same conductivity or Seebeck coefficient.", "The values without an axis are for grains of all orientations side by side. In so low a symmetry the axes are the conductivity's principal ones, which are found anew at each doping and temperature.", "While one sign of carrier conducts, the coefficient depends on how the relaxation time changes with energy, and not on its length. The second set of values has scattering in proportion to the density of states, which in doped crystals missed measurements by more, nearly always falling short, and sometimes had the wrong sign.", "Doping only moves the Fermi level in the static crystal's bands, which is crude at 10²¹ per cm³. Phonon drag and polarons are left out, and whether the crystal can be so doped or so heated isn't calculated.", "The remaining notes are on the crystal's structure and ground state.", "The gap in r²SCAN+rVV10 is typically 20 to 30% too narrow, by our tests."], "caution": "Some of these results are doubtful; see the notes after them.", "values": {"net_doping_per_cm3": [1e+18, 1e+19, 1e+20, 1e+21], "seebeck_coefficient_microvolt_per_K": {"300 K": [-752, -554, -355, -155], "600 K": [-787, -589, -390, -187], "900 K": [-805, -607, -408, -206]}, "seebeck_coefficient_with_scattering_by_density_of_states_microvolt_per_K": {"300 K": [-750, -552, -355, -169], "600 K": [-803, -605, -406, -206], "900 K": [-820, -622, -423, -222]}, "seebeck_coefficient_by_axis_microvolt_per_K": {"best conducting": {"300 K": [-745, -547, -348, -148], "600 K": [-784, -586, -387, -186], "900 K": [-804, -606, -407, -205]}, "second": {"300 K": [-776, -578, -379, -176], "600 K": [-797, -599, -400, -194], "900 K": [-810, -611, -412, -209]}, "third": {"300 K": [-730, -532, -333, -131], "600 K": [-769, -571, -372, -171], "900 K": [-790, -592, -393, -192]}}, "conductivity_over_relaxation_time_1e18_per_ohm_m_s": {"300 K": [0.0033, 0.033, 0.33, 3.0], "600 K": [0.0025, 0.025, 0.25, 2.3], "900 K": [0.002, 0.02, 0.2, 1.9]}, "conductivity_over_relaxation_time_by_axis_1e18_per_ohm_m_s": {"best conducting": {"300 K": [0.0065, 0.065, 0.64, 5.7], "600 K": [0.0046, 0.046, 0.46, 4.3], "900 K": [0.0037, 0.037, 0.37, 3.5]}, "second": {"300 K": [0.0026, 0.026, 0.26, 2.6], "600 K": [0.0023, 0.023, 0.23, 2.2], "900 K": [0.0019, 0.019, 0.19, 1.8]}, "third": {"300 K": [0.00077, 0.0077, 0.075, 0.63], "600 K": [0.00049, 0.0049, 0.048, 0.43], "900 K": [0.00037, 0.0037, 0.036, 0.33]}}, "fermi_level_above_the_conduction_band_bottom_eV": {"300 K": [-0.18, -0.12, -0.06, 0.01], "600 K": [-0.39, -0.27, -0.15, -0.02], "900 K": [-0.62, -0.44, -0.26, -0.07]}, "conductivity_mass_in_electron_masses": {"300 K": [8.6, 8.6, 8.6, 9.4], "600 K": [11, 11, 11, 12], "900 K": [14, 14, 14, 15]}, "seebeck_mass_in_electron_masses": {"300 K": [7.4, 7.4, 7.3, 6.4], "600 K": [4.9, 4.9, 4.8, 4.3], "900 K": [3.7, 3.7, 3.7, 3.4]}, "highest_power_factor_over_relaxation_time_1e10_W_per_m_K2_s": {"300 K": 7.5, "600 K": 8.0, "900 K": 7.9}, "doping_at_that_power_factor_per_cm3": {"300 K": 7e+20, "600 K": 9e+20, "900 K": 1e+21}, "seebeck_coefficient_at_that_power_factor_microvolt_per_K": {"300 K": -189, "600 K": -194, "900 K": -206}, "gap_of_these_bands_eV": 4.05}, "structure": {"cell": {"a": 5.98, "b": 6.501, "c": 8.352, "alpha": 74.53, "beta": 73.57, "gamma": 80.72}, "sites": [["Cd", "2i", 0.0497, 0.2978, 0.2049], ["H", "2i", 0.0379, 0.8887, 0.1445], ["H", "2i", 0.2405, 1.0093, 0.5678], ["H", "2i", 0.2815, 0.9023, 0.1683], ["H", "2i", 0.3969, 0.8386, 0.6808], ["H", "2i", 0.388, 0.7619, 0.4148], ["H", "2i", 0.3986, 0.3041, 0.722], ["C", "2i", 0.0592, 0.3961, 0.5486], ["C", "2i", 0.4325, 0.584, 0.9414], ["O", "2i", 0.0875, 0.3937, 0.6928], ["O", "2i", 0.1183, 0.2423, 0.4771], ["O", "2i", 0.1581, -0.0133, 0.1135], ["O", "2i", 0.2215, 0.5566, 0.9622], ["O", "2i", 0.2868, 0.8551, 0.6087], ["O", "2i", 0.4318, 0.7231, 0.3034], ["O", "2i", 0.459, 0.2673, 0.1641]], "relaxed_in": "r²SCAN+rVV10", "starting_structure": "a measured one from the Crystallography Open Database"}, "ground_state": {"method": "r²SCAN+rVV10", "program": "dft", "energy_above_hull_meV_per_atom": 37, "magnetic_order": "none"}, "notes_on_the_results": {"notes": ["The electrons are so heavy that they may hop rather than move in bands, which the calculation assumes.", "The bands have a gap of 4.05 eV, against a gap of 4.06 eV without spin–orbit coupling.", "Within 0.3 eV of their bottom, the conduction bands have minima at the zone-boundary point k = (0, 0.5, 0) (one valley) and at the zone-boundary point k = (0, 0.5, 0.5) (one valley, 0.16 eV higher). Here k is in the reciprocal axes of the conventional cell. Valleys with a barrier of under 15 meV between them count as one.", "The highest power factor is sought among the dopings of 10¹⁷ to 10²¹ per cm³ that give the coefficient the carriers' own sign, and leave the Fermi level within 0.5 eV of the gap. At 900 K it is still rising at one of those limits."]}, "run_times": {"this_property": ["r²SCAN single point, 2 runs (32 atoms): 7 s (40 k-points) and 16 s (140 k-points) on 16 vCPUs (AMD EPYC).", "r²SCAN single point with band energies, 3 runs (32 atoms, 40 k-points): from 9 s (bands at 15 k-points) to 24 s (bands at 84 k-points) on 16 vCPUs (AMD EPYC), summing to 48 s.", "r²SCAN+SOC single point with band energies, 2 runs (32 atoms, 40 k-points): 33 s (bands at 71 k-points) and 82 s (bands at 180 k-points) on 16 vCPUs (AMD EPYC).", "BoltzTraP2, band interpolation and Boltzmann transport (32 atoms, 12 bands, 211 irreducible k-points): 4 s on 4 vCPUs (Intel Xeon).", "BoltzTraP2, band interpolation and search for valleys (32 atoms, 12 bands, 211 irreducible k-points): 2 s on 4 vCPUs (Intel Xeon).", "Together these used 50 vCPU-minutes."]}}